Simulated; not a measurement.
{"formula": "Rb2HgCl2F2", "space_group": "I4/mmm", "property": "relaxed structure and formation energy", "method": {"name": "r²SCAN+rVV10", "program": "dft"}, "notes": ["A learned potential took the relaxation's first steps, and DFT finished it. No distortion of lower symmetry was looked for, except any that an order of spins or orbitals brings, so the crystal may be unstable against one.", "The values with spin–orbit coupling rest on a further run, with no atom moved. All the others leave it out.", "The hull is built from a list of measured and predicted phases of these elements, in the same method. Most of those were relaxed by a learned potential and then loosely by DFT, which in a few left the potential's cell as it was.", "The formation energy is relative to bcc Rb, solid Hg, Cl₂ molecules and F₂ molecules.", "Our list of phases has no other structure of this formula, so none was compared.", "The gap of a halide in r²SCAN+rVV10 is typically 25 to 35% too narrow, by our tests."], "structure": {"cell": {"a": 4.705, "c": 15.328}, "sites": [["Rb", "4e", 0, 0, 0.3788], ["Hg", "2a", 0, 0, 0], ["Cl", "4e", 0, 0, 0.1646], ["F", "4c", 0, 0.5, 0]], "relaxed_in": "r²SCAN+rVV10", "before_relaxation": {"source": "a calculated one, made by putting other elements into a structure from the Materials Project or the Crystallography Open Database and relaxing it with the learned potential PET-OMat", "space_group": "I4/mmm", "cell": {"a": 4.853, "c": 15.773}, "sites": [["Rb", "4e", 0, 0, 0.3786], ["Hg", "2a", 0, 0, 0], ["Cl", "4e", 0, 0, 0.161], ["F", "4c", 0, 0.5, 0]]}}, "values": {"formation_energy_eV_per_atom": -2.107, "energy_above_hull_meV_per_atom": 0, "cohesive_energy_eV_per_atom": 3.08, "band_gap_eV": 2.65, "gap_is_direct": false, "least_direct_gap_eV": 3.77, "density_g_per_cm3": 4.7, "volume_Å3_per_atom": 24.24, "magnetic_order": "none", "formation_energy_with_spin_orbit_eV_per_atom": -2.101, "band_gap_with_spin_orbit_eV": 2.59, "least_direct_gap_with_spin_orbit_eV": 3.74, "dimensions_of_bonding": 3, "is_polar": false, "nearest_neighbours_Å": {"Hg–F": 2.35, "Hg–Cl": 2.52, "Rb–F": 3.0}, "neighbours": {"Rb": "4 F at 3.00 Å and 5 Cl (1 at 3.28 and 4 at 3.39 Å)", "Hg": "4 F at 2.35 Å and 2 Cl at 2.52 Å", "Cl": "1 Hg at 2.52 Å and 5 Rb (1 at 3.28 and 4 at 3.39 Å)", "F": "2 Hg at 2.35 Å (180° apart) and 4 Rb at 3.00 Å"}, "shortest_distances_of_other_pairs_Å": {"Rb–Rb": 3.71, "Rb–Hg": 3.81}, "lowest_mixture_of_other_formulas": [{"formula": "Rb3Hg2Cl2F5", "space_group": "I4/mmm", "share_of_atoms": 0.686, "formation_energy_eV_per_atom": -2.15, "structure_is_from": "Alexandria"}, {"formula": "Rb4HgCl6", "space_group": "R-3c", "share_of_atoms": 0.314, "formation_energy_eV_per_atom": -1.927, "structure_is_by_analogy": true}], "energy_above_that_mixture_meV_per_atom": -27}, "notes_on_the_results": {"notes": ["Through its 2 Cl and 4 F, Hg shares corners with 4 Hg (Hg–F–Hg 180°). That count leaves out Rb.", "The relaxed crystal is itself among the listed phases, one from Alexandria.", "No moments survive from a start with parallel spins.", "The band gap is indirect, from the zone-boundary point k = (0.5, 0.5, 0.5) to Γ. The least direct gap lies at Γ. Here k is in the reciprocal axes of the conventional cell."], "on_the_method": {"known_error": "On compounds with a large volume per atom in our tests, it missed measured formation enthalpies by 0.06 eV per atom and volumes by 1.7% on average. Its competing phases and elements may have used any of our builds. Put on one zero, their energies agreed within 0.13 meV per atom in nine of ten, but about one magnetic run in fifty ended in another state."}}, "run_times": {"relaxation_and_ground_state": ["The learned potential PET-MAD, first guess at the structure, which DFT may not use (7 atoms): 9 s on 4 vCPUs (Intel Xeon).", "r²SCAN+rVV10 single point, 3 runs (7 atoms): from 5 s (36 k-points) to 7 s (243 k-points) on 4 vCPUs (AMD EPYC), summing to 19 s.", "r²SCAN+rVV10 relaxation (7 atoms, 75 k-points, 6 steps): 10 s on 4 vCPUs (AMD EPYC).", "r²SCAN+rVV10 single point with band energies, 2 runs (7 atoms, 75 k-points): 6 s (bands at 6 k-points) and 9 s (bands at 55 k-points) on 4 vCPUs (AMD EPYC).", "r²SCAN+rVV10+SOC single point with band energies (7 atoms, 36 k-points, bands at 9 k-points): 10 s on 4 vCPUs (AMD EPYC).", "Together these used 4.2 vCPU-minutes."]}}